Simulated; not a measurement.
{"series": "Capture at the (+1/0) level of Sn_Ga in zinc-blende GaAs, alone and with a neighbouring defect", "what_changes": "the neighbour", "about": "These values are gathered from the members' own records, and the series may have further members that aren't given here. A pair of members is compared in the methods that have both. The methods disagree on it if two put it in opposite orders, each by more than any stated margin, and it's otherwise too close to tell if one is within that margin. Signs are counted likewise. A percentage is null where the mean size is within the margin. Agreement between methods doesn't show that they're right.", "quantities": [{"quantity": "the level above the valence band, in eV", "methods_and_checks": ["DFT, in supercells of 120 to 224 sites, with the screened hybrid HSE06, r²SCAN with 1/ε∞ of exact exchange (DD-r²SCAN), the middle-range hybrid HISS and plain r²SCAN. Each has its own band edges and its own curves, along the line between the two charges' minima. A small v is a vacancy. HSE06's levels passed their lab check, missing 55 measured ones, mostly in Si, Ge and GaN, by 0.13 eV on average (10% of the gap), while HISS's and r²SCAN's failed it. HSE06's differences within a host missed by 0.14 eV, nearly their own mean size, its only three in oxides were about 0.4 eV too shallow, and no gate oxide or silicon nitride was checked."], "members": [{"member": "Sn_Ga–v_As", "note": "+1 is never the stable charge. Its own record has further notes.", "HSE06": 0.41}, {"member": "N_As–Sn_Ga", "note": "Its own record has further notes.", "HSE06": 1.02, "DD-r²SCAN": 0.96, "HISS": 1.22, "r²SCAN": 0.75}, {"member": "O_As–Sn_Ga", "note": "+1 is never the stable charge. It's outside the gap in r²SCAN.", "HSE06": 0.17, "DD-r²SCAN": 0.19, "HISS": 0.33, "r²SCAN": 0.0}, {"member": "S_As–Sn_Ga", "note": "+1 is never the stable charge. Its own record has further notes. In S_As–Sn_Ga(0), S has left its site.", "HSE06": 0.84, "DD-r²SCAN": 0.87, "HISS": 1.04, "r²SCAN": 0.67}, {"member": "Ga_As–Sn_Ga", "note": "Its own record has further notes. The search for starts, in HSE06 or r²SCAN, met a state well under its own lowest Ga_As–Sn_Ga(+1), at this charge or another, in which the host had rearranged further or another defect had formed. That state wasn't taken as a start. The search for starts, in HSE06 or r²SCAN, met a state well under its own lowest Ga_As–Sn_Ga(0), at this charge or another, in which the host had rearranged further or another defect had formed. That state wasn't taken as a start.", "HSE06": 0.19, "DD-r²SCAN": 0.19, "r²SCAN": 0.06}, {"member": "Se_As–Sn_Ga", "note": "+1 is never the stable charge. Its own record has further notes. In Se_As–Sn_Ga(0), Se has left its site.", "HSE06": 1.0, "DD-r²SCAN": 1.05, "HISS": 1.22}, {"member": "Sn_Ga–Te_As", "note": "+1 is never the stable charge. Its own record has further notes. In Sn_Ga–Te_As(0), Sn has left its site.", "HSE06": 0.96, "DD-r²SCAN": 1.01, "HISS": 1.19, "r²SCAN": 0.79}]}, {"quantity": "the mean of the two charges' relaxation energies, in eV", "methods_and_checks": ["DFT, in supercells of 120 to 224 sites, with the screened hybrid HSE06, r²SCAN with 1/ε∞ of exact exchange (DD-r²SCAN), the middle-range hybrid HISS and plain r²SCAN. Each has its own band edges and its own curves, along the line between the two charges' minima. A small v is a vacancy. These missed their lab check: 20 in HSE06, mostly in GaN, were too large by 0.17 eV on average (53% of their mean), as an offset and not a factor, though changes within a host were good to 28%."], "members": [{"member": "Sn_Ga–v_As", "note": "+1 is never the stable charge. Its own record has further notes."}, {"member": "N_As–Sn_Ga", "note": "Its own record has further notes."}, {"member": "O_As–Sn_Ga", "note": "+1 is never the stable charge. HSE06's, DD-r²SCAN's and r²SCAN's rest on an extended curve."}, {"member": "S_As–Sn_Ga", "note": "+1 is never the stable charge. Its own record has further notes. In S_As–Sn_Ga(0), S has left its site."}, {"member": "Ga_As–Sn_Ga", "note": "Its own record has further notes. HSE06's, DD-r²SCAN's and r²SCAN's rest on an extended curve."}, {"member": "Se_As–Sn_Ga", "note": "+1 is never the stable charge. Its own record has further notes. In Se_As–Sn_Ga(0), Se has left its site. r²SCAN's rests on an extended curve."}, {"member": "Sn_Ga–Te_As", "note": "+1 is never the stable charge. Its own record has further notes. In Sn_Ga–Te_As(0), Sn has left its site. HSE06's, DD-r²SCAN's, HISS's and r²SCAN's rest on an extended curve."}]}, {"quantity": "the classical barrier to capturing an electron, in eV, where the level is in the gap and the curves give one under 2.5", "methods_and_checks": ["DFT, in supercells of 120 to 224 sites, with the screened hybrid HSE06, r²SCAN with 1/ε∞ of exact exchange (DD-r²SCAN), the middle-range hybrid HISS and plain r²SCAN. Each has its own band edges and its own curves, along the line between the two charges' minima. A small v is a vacancy. These missed their lab check: half of 16 in HSE06 were 0.12 to 2.3 eV where the measured activation energy is under 0.09, so a high one doesn't show that the real capture is slow."], "members": [{"member": "Sn_Ga–v_As", "note": "+1 is never the stable charge. Its own record has further notes. HSE06's is 0.1 to 0.2, by where the extension begins."}, {"member": "N_As–Sn_Ga", "note": "Its own record has further notes. HSE06's, DD-r²SCAN's, HISS's and r²SCAN's rest on an extended curve.", "HSE06": 0.05, "DD-r²SCAN": 0.09, "r²SCAN": 0.01}, {"member": "O_As–Sn_Ga", "note": "+1 is never the stable charge. HSE06's and DD-r²SCAN's rest on an extended curve."}, {"member": "S_As–Sn_Ga", "note": "+1 is never the stable charge. Its own record has further notes. In S_As–Sn_Ga(0), S has left its site. HSE06's, DD-r²SCAN's and HISS's rest on an extended curve.", "HSE06": 0.0, "DD-r²SCAN": 0.0, "HISS": 0.03, "r²SCAN": 0.01}, {"member": "Ga_As–Sn_Ga", "note": "Its own record has further notes. HSE06's, DD-r²SCAN's, HISS's and r²SCAN's rest on an extended curve."}, {"member": "Se_As–Sn_Ga", "note": "+1 is never the stable charge. Its own record has further notes. In Se_As–Sn_Ga(0), Se has left its site. HISS's rests on an extended curve.", "HSE06": 0.01, "DD-r²SCAN": 0.01, "HISS": 0.0, "r²SCAN": 0.06}, {"member": "Sn_Ga–Te_As", "note": "+1 is never the stable charge. Its own record has further notes. In Sn_Ga–Te_As(0), Sn has left its site. DD-r²SCAN's and HISS's rest on an extended curve.", "HSE06": 0.01, "DD-r²SCAN": 0.02, "HISS": 0.0, "r²SCAN": 0.07}]}, {"quantity": "the classical barrier to capturing a hole, in eV, where the level is in the gap and the curves give one under 2.5", "methods_and_checks": ["DFT, in supercells of 120 to 224 sites, with the screened hybrid HSE06, r²SCAN with 1/ε∞ of exact exchange (DD-r²SCAN), the middle-range hybrid HISS and plain r²SCAN. Each has its own band edges and its own curves, along the line between the two charges' minima. A small v is a vacancy. These missed their lab check: half of 16 in HSE06 were 0.12 to 2.3 eV where the measured activation energy is under 0.09, so a high one doesn't show that the real capture is slow."], "members": [{"member": "Sn_Ga–v_As", "note": "+1 is never the stable charge. Its own record has further notes. HSE06's rests on an extended curve.", "HSE06": 0.0}, {"member": "N_As–Sn_Ga", "note": "Its own record has further notes. HSE06's, DD-r²SCAN's and HISS's rest on an extended curve."}, {"member": "O_As–Sn_Ga", "note": "+1 is never the stable charge. DD-r²SCAN's rests on an extended curve.", "HSE06": 0.02, "DD-r²SCAN": 0.01, "HISS": 0.0}, {"member": "S_As–Sn_Ga", "note": "+1 is never the stable charge. Its own record has further notes. In S_As–Sn_Ga(0), S has left its site. HSE06's, DD-r²SCAN's, HISS's and r²SCAN's rest on an extended curve.", "HSE06": 0.03, "DD-r²SCAN": 0.06, "HISS": 0.09, "r²SCAN": 0.01}, {"member": "Ga_As–Sn_Ga", "note": "Its own record has further notes. HSE06's, DD-r²SCAN's, HISS's and r²SCAN's rest on an extended curve.", "HSE06": 0.0, "DD-r²SCAN": 0.01, "HISS": 0.01, "r²SCAN": 0.0}, {"member": "Se_As–Sn_Ga", "note": "+1 is never the stable charge. Its own record has further notes. In Se_As–Sn_Ga(0), Se has left its site. HSE06's, DD-r²SCAN's, HISS's and r²SCAN's rest on an extended curve.", "HSE06": 0.08, "r²SCAN": 0.04}, {"member": "Sn_Ga–Te_As", "note": "+1 is never the stable charge. Its own record has further notes. In Sn_Ga–Te_As(0), Sn has left its site."}]}]}